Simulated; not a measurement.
{"formula": "Zr3Zn3N", "space_group": "Fd-3m", "property": "vacancy", "of": {"defect": "N vacancy", "charge": 0}, "method": {"name": "r²SCAN supercell, relaxed in a fixed cell", "program": "dft", "known_error": "In 25 pure metals the vacancy's energy was 0.3 eV from the measured one on average and up to 1.1 eV off; no alloy or metallic compound was checked, and of magnetic compounds only two oxides, whose O vacancies were 0.3 and 0.9 eV too high."}, "notes": ["It is in a supercell of 56 atoms that repeats every 8.5 Å.", "In the compound the chemical potential of N is at most its element's, and wherever it is lower, the vacancy costs less by as much."], "structure": {"origin_choice": 2, "cell": {"a": 12.081}, "sites": [["Zr", "48f", 0.4377, 0.125, 0.125], ["Zn", "16c", 0, 0, 0], ["Zn", "32e", 0.2051, 0.2051, 0.2051], ["N", "16d", 0.5, 0.5, 0.5]], "relaxed_in": "r²SCAN", "starting_structure": "a calculated one from the Materials Project"}, "values": {"formation_energy_with_its_atom_put_in_its_element_eV": 4.42, "the_same_with_no_atom_moved_eV": 4.68, "element_as": "N₂ molecules", "change_of_net_moment_muB": 0.0}, "ground_state": {"method": "r²SCAN", "program": "dft", "energy_above_hull_meV_per_atom": 0, "magnetic_order": "none"}, "notes_on_the_results": {"notes": ["Relaxing moves the nearest atoms: 6 Zr by 0.04 Å outwards on average.", "A learned potential (PET-OMat) gave DFT its first guess. It also pushed the atoms around this vacancy to look for other minima, and the lowest that it reached in that way led DFT to a higher form. Also relaxed: the same site from a pushed guess, 0.06 eV higher (its largest move is N's 2.57 Å and its shortest new contact is N–Zr at 2.28 Å)."]}, "run_times": {"this_property": ["The learned potential PET-OMat, relaxations of a supercell with a vacancy (55 atoms, 1 defect position): 35 s on 16 vCPUs (AMD EPYC).", "r²SCAN relaxation in a fixed cell, 3 runs (25 k-points): from 25 s (56 atoms, 4 steps) to 91 s (55 atoms, 6 steps) on 16 vCPUs (AMD EPYC), summing to 2.5 min.", "r²SCAN single point, 8 runs: from 24 s (28 atoms, 400 k-points) to 5.9 min (55 atoms, 200 k-points) on 16 vCPUs, summing to 21 min.", "r²SCAN single point (28 atoms, 50 k-points): 19 s on 4 vCPUs (AMD EPYC).", "Together these used 6.5 vCPU-hours.", "Its runs, timed or not, include those on the perfect crystal, but not any shared ones behind its element's energy."]}}